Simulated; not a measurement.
{"fragment": "Me-amd", "formula": "C4H9N2", "abbreviations": {"Me-amd": "N,N'-dimethylacetamidinate, C4H9N2"}, "face": "RuAl(110)", "about": "Part of a network of reactions for the thermal atomic layer deposition of RuAl on itself. The slab was cut from the crystal at rev-vdW-DF2's lattice (a = 2.993 Å), and is 6.3 Å thick, with its lowest 50% of atoms held and Al and Ru outermost. In rev-vdW-DF2 its surface energy is 42% above that of the lowest face that was tried, (100), at chemical potentials midway between those of the film's equilibria with its two neighbouring solids. In rev-vdW-DF2's tests of this slab with Cl, CO and an adatom, a finer k-mesh than the energies' moved an energy of adsorption by up to 0.007 eV (0.4%), a wider cell (where the site was the same) by 0.01 eV (0.6%), and more held layers by 0.05 eV (2.7%), where the percentages are of those energies' mean size. The clean slab has no moment in rev-vdW-DF2, but r²SCAN+rVV10 has a magnetic state that is 1 meV an atom lower, which isn't used.", "method": "Plane-wave PAW DFT. rev-vdW-DF2 made the structures and vibrations, from starts that learned potentials proposed, and r²SCAN+rVV10, optB88-vdW and RPBE are single points on those structures. optB88-vdW is close kin to rev-vdW-DF2, so their agreement shows little, and RPBE has no dispersion, so it binds large fragments too weakly. A star marks what is adsorbed. Each fragment is alone in its cell on a clean face, where a film that grows is crowded and rough. Energies are electronic, with no zero-point energy unless they say so. The slab is Al32Ru32, with its lowest 32 atoms held, in a cell of 1.01 nm² by 25 Å, with a dipole correction. Its k-mesh is 2×2 shifted for structures and 3×3 for energies, which are extrapolated from a Gaussian smearing of 0.2 eV. Each energy had a search for lower electronic states. rev-vdW-DF2's also tested for a magnet, and the other methods have spin only where it found one. Free molecules and solids were relaxed in rev-vdW-DF2 too, in cells and meshes of their own, and each method has one cutoff for them and the slab. Atoms count as bonded within 1.22 times the sum of their covalent radii plus 0.1 Å, and hollows of different stacking aren't told apart. Wavenumbers are with the slab held still, so by the reduced mass the stretch of a bond to one of its atoms is too low, by up to about half where that atom is much the lighter.", "search": "The learned potential PET-MAD relaxed 112 starts, which were made by docking it at random sites. It then tried 96 changes to the lowest. Another learned potential relaxed 144 more starts. DFT relaxed 5 of the proposed structures.", "known_errors": ["Against 9 binding energies of H, O and small molecules on Ru, Rh and Ir, derived from measurements, the mean absolute error was 0.33 eV (29% of the mean size) in rev-vdW-DF2, 0.49 (43%) in r²SCAN+rVV10, 0.33 (29%) in optB88-vdW and 0.29 (25%) in RPBE. In rev-vdW-DF2, all of them were too strong. RPBE's error is mostly that of NH₃ and two alkanes, which it binds too weakly or not at all. In rev-vdW-DF2, 7 differences between them of over 0.2 eV (0.61 on average) were 25% off, and 100% had the right sign. So rev-vdW-DF2 missed our pass mark (0.2 eV and 25%, with differences under 50% off and 85% right in sign). Trends between faces are barely tested. No measured case had a halogen, a precursor or a large ligand, or was on Mo or a compound.", "A random 75 early fragments were searched again, about three times as hard and from another seed. In rev-vdW-DF2 that found a state over 0.1 eV lower (3% of a mean formation energy) in 6 of them, by at most 0.8 eV. The larger ones among them had had about 50 to 65 starts on PET-MAD, where later ones have 112."], "formation_energy_eV": {"reaction": "4 CH4(g) + 2 NH3(g) → Me-amd* + 6.5 H2(g)", "rev-vdW-DF2": 2.8, "r²SCAN+rVV10": 3.3, "optB88-vdW": 2.71, "RPBE": 4.84, "range": "2.13 eV, 62% of their mean size (0.59 eV without RPBE)", "signs": "agree"}, "in_rev-vdW-DF2": {"bonded": "N to 1 Ru (×2)", "bonds_to_the_slab_Å": {"N5–Ru(s)": [2.08], "N11–Ru(s)": [2.08]}, "own_bonds_Å": {"C1–N5": 1.47, "N5–C6": 1.34, "C6–C7": 1.51, "C6–N11": 1.34, "N11–C12": 1.47}, "bader_charge_e": -0.4, "bader_charges_e": {"C1": 0.31, "N5": -1.07, "C6": 0.99, "C7": 0.01, "N11": -1.07, "C12": 0.31}, "work_function_eV": {"clean": 4.91, "with_it": 3.8}, "d_band_centre_of_the_bonded_atoms_when_clean_eV": -0.83, "largest_move_of_a_slab_atom_Å": 0.14, "wavenumbers_cm-1": "33 66 85 93 100 185 214 239 249 260 320 373 460 517 558 614 811 957 1000 1010 1063 1069 1091 1112 1121 1344 1347 1363 1390 1403 1416 1420 1435 1436 1457 1463 2889 2891 2942 2952 2954 2975 2976 3035 3068", "poses_and_their_eV_above_it_on_the_structures_mesh": [["N to 1 Ru (×2)", 0.0], ["N to 1 Al and 1 Ru; N to 1 Ru", 0.08], ["N to 1 Al and 1 Ru (×2); C to 1 Ru", 0.08], ["N to 1 Al and 2 Ru; C to 1 Ru; N to 1 Al and 1 Ru", 0.48]], "structure_Å": "C1 0.00 0.00 2.98; H2 0.27 0.85 2.34; H3 0.94 -0.41 3.40; H4 -0.63 0.38 3.80; N5 -0.71 -1.00 2.16; C6 -1.32 -1.99 2.82; C7 -1.18 -2.10 4.32; H8 -1.22 -3.14 4.65; H9 -1.99 -1.55 4.83; H10 -0.23 -1.68 4.66; N11 -2.06 -2.91 2.16; C12 -2.76 -3.90 2.98; H13 -3.48 -4.44 2.35; H14 -3.32 -3.43 3.81; H15 -2.06 -4.65 3.40; Ru(s) -0.58 -0.74 0.10; Ru(s) -2.25 -3.12 0.10"}, "run_times": ["a search for a fragment's poses with the learned potential PET-MAD (79 atoms): 371 s on 16 vCPUs (Intel Xeon).", "relaxations with a learned potential, and not DFT (79 atoms): 24 s on one shared H100.", "rev-vdW-DF2 relaxation of a slab, 6 runs (64 to 79 atoms): 22 to 214 s each on 16 vCPUs (AMD EPYC, Intel Xeon).", "rev-vdW-DF2 single point on a slab, with a search for lower electronic states, 4 runs (64 to 79 atoms): 15 to 615 s each on 16 vCPUs (AMD EPYC, Intel Xeon).", "r²SCAN+rVV10 single point on a slab, with a search for lower electronic states, 2 runs (64 to 79 atoms): 123 to 202 s each on 16 vCPUs (AMD EPYC, Intel Xeon).", "optB88-vdW single point on a slab, with a search for lower electronic states, 2 runs (64 to 79 atoms): 29 to 49 s each on 16 vCPUs (AMD EPYC, Intel Xeon).", "RPBE single point on a slab, with a search for lower electronic states, 2 runs (64 to 79 atoms): 24 to 73 s each on 16 vCPUs (AMD EPYC, Intel Xeon).", "rev-vdW-DF2 force constants of an adsorbate by finite differences in the DFT code, 3 runs (79 atoms): 345 to 837 s each on 16 vCPUs (AMD EPYC, Intel Xeon)."]}